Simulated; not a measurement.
{"formula": "PuZrF7", "space_group": "P2_1", "property": "Bader charges", "method": {"name": "r²SCAN+U (U = 1 eV on Pu), with Bader's analysis of the density", "program": "our DFT code", "known_error": "In our tests on over 100 crystals, our DFT code's and VASP's mean charges of an element differed by 0.01 e in the median, and by about 0.3 e at most, in perchlorates, where our DFT code's match a calculation with all the electrons."}, "notes": ["A Bader charge is not an oxidation state: in a salt it's usually smaller, and in an alloy it also counts how the atoms share the space.", "Our own script averages the atoms' charges, and gives any maximum of the density on a bond between two like atoms of a non-metal or metalloid to those atoms.", "The values leave out spin–orbit coupling.", "The remaining notes are on the crystal's structure and ground state.", "With spin–orbit coupling a gap in r²SCAN+U is usually too narrow, so it needn't be nearer the real one than the gap without.", "r²SCAN+U can choose the wrong magnetic order, or give one to a crystal that really has none."], "caution": "The crystal's structure or ground state is in some doubt; see the notes after the results.", "values": {"mean_charges_e": {"Pu": 2.42, "Zr": 2.9, "F": -0.76}, "mean_basin_volumes_Å3": {"Pu": 17.8, "Zr": 9.9, "F": 16.3}}, "structure": {"cell": {"a": 6.252, "b": 5.853, "c": 8.501, "beta": 102.01}, "sites": [["Pu", "2a", 0.1644, 0, 0.1826], ["Zr", "2a", 0.3039, 0.0101, 0.719], ["F", "2a", 0.0662, 0.6826, 0.0218], ["F", "2a", 0.0531, 0.793, 0.7102], ["F", "2a", 0.1057, 0.2826, 0.7181], ["F", "2a", 0.2523, 1.0044, 0.4791], ["F", "2a", 0.3559, 0.0174, 0.9623], ["F", "2a", 0.451, 0.7368, 0.2789], ["F", "2a", 0.4689, 0.2596, 0.2587]], "relaxed_in": "r²SCAN+U (U = 1 eV on Pu)", "starting_structure": "a guess, made by putting other elements into another crystal's structure, and relaxing or resizing it with learned potentials"}, "ground_state": {"method": "r²SCAN+U", "program": "our DFT code", "energy_above_hull_meV_per_atom": 48, "magnetic_order": "ferromagnetic", "kind_of_order_is_decided_in_this_method": false}, "notes_on_the_results": {"notes": ["The basins leave out 7% of the cell, where the density is under 0.001 electrons per bohr³.", "The remaining notes are on the crystal's structure and ground state.", "The ground state's moments on plutonium are the spins alone, without the orbital moments that spin–orbit coupling brings. The real moments on plutonium, and their order, may be quite different, or they may vanish.", "The magnetic order is undecided, since the lowest states are too close to rank with confidence."]}, "run_times": {"this_property": ["Our DFT code, r²SCAN+U single point with Bader charges (18 atoms, 144 k-points, spin-polarised): 3.4 min on 16 vCPUs (Intel Xeon)."]}}